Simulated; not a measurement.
{"formula": "Mn2Mo3O8", "space_group": "P6_3mc", "property": "relaxed structure and ground state", "method": {"name": "r²SCAN+D3", "program": "dft", "in_general": "The crystal is relaxed with density functional theory in a plane-wave PAW code, using r²SCAN+D3, with spin. That is r²SCAN, a meta-GGA functional, with the D3(BJ) correction for dispersion forces. DFT starts from a learned potential's guess (PET-MAD or PET-OMat) where that lies near the starting structure, and from the starting structure too where the guess goes far. A few collinear magnetic orders are tried wherever a moment survives, and the relaxation keeps the starting symmetry unless such an order lowers it. All this is at 0 K, for perfectly ordered crystals, without zero-point energy, spin–orbit coupling or a Hubbard U. D3 adds an attraction between pairs of atoms, whose strength goes by their elements and their numbers of neighbours. It is used with Becke–Johnson damping and without its three-body term. D4 has one, but its pair terms differ too, since they depend on charges and have other fitted numbers. In the binding between layers, chains or molecules, that difference outweighed the triples in about half of 38 crystals that we compared. For some elements the pairs' strength can change abruptly with the number of neighbours, which put steps of up to 75 meV per atom in the energies of their measured crystals as we scaled the cells. Such steps turned up with Cr, Mn, Fe, Co, Ni, Ge, Mo, Tc, Ru, Pd, In, Sn, W, Re, Tl and Pb, though seldom with some of them."}, "notes": ["The dispersion term of r²SCAN+D3 can change abruptly with an atom's number of neighbours. As we scaled measured crystals' cells, this put steps of up to 75 meV per atom in the energies of some with Mn, and of up to 13 meV per atom in the energies of some with Mo. We didn't check this crystal or its elements' references for such a step. One could make its cell and energy wrong."], "caution": "Some of these results are doubtful; see the notes after them.", "values": {"volume_Å3_per_atom": 11.29, "density_g_per_cm3": 5.95, "formation_energy_eV_per_atom": -2.126, "band_gap_eV": 1.06, "least_direct_gap_eV": 1.13, "magnetic_order": "ferrimagnetic", "net_spin_moment_μB_per_formula_unit": 0.0, "largest_atomic_spin_moment_μB": 4.05}, "structure": {"cell": {"a": 5.768, "c": 10.184}, "sites": [["Mn", "2b", "1/3", "2/3", 0], ["Mn", "2b", "1/3", "2/3", 0.4367], ["Mo", "6c", 0.1453, 0.8547, 0.7021], ["O", "2a", 0, 0, 0.0628], ["O", "2b", "1/3", "2/3", 0.8038], ["O", "6c", 0.1643, 0.8357, 0.3184], ["O", "6c", 0.4884, 0.5116, 0.5911]], "relaxed_in": "r²SCAN+D3", "starting_structure": "a measured one from the Crystallography Open Database", "before_relaxation": {"space_group": "P6_3mc", "cell": {"a": 5.8, "c": 10.242}, "sites": [["Mn", "2b", "1/3", "2/3", 0], ["Mn", "2b", "1/3", "2/3", 0.4382], ["Mo", "6c", 0.1459, 0.8541, 0.702], ["O", "2a", 0, 0, 0.0642], ["O", "2b", "1/3", "2/3", 0.8036], ["O", "6c", 0.1646, 0.8354, 0.3166], ["O", "6c", 0.4874, 0.5126, 0.5918]]}}, "measured": ["Measured at an unlisted temperature: a = 5.800 Å and c = 10.242 Å (Abe et al., Journal of Solid State Chemistry, 2009; COD 1563739). The relaxed volume is 1.7% smaller. In the measured cell, the relaxed fractional coordinates put every atom within 0.02 Å of its measured place."], "notes_on_the_results": {"notes": ["Relaxed Mn₂Mo₃O₈: space group P6_3mc, 26 atoms in the primitive cell, 11.29 Å³ per atom, 5.95 g/cm³", "Neighbours: Mn1 has 4 O (1 at 2.00 and 3 at 2.01 Å) [MnO₄ tetrahedron, angles 100 to 118°]. Mn2 has 6 O (3 at 2.07 and 3 at 2.21 Å) [MnO₆ octahedron, angles 75 to 97°]. Mo has 6 O at 1.96 to 2.14 Å and 2 Mo at 2.51 Å [MoO₆ octahedron, angles 78 to 101°]. O1 has 3 Mo at 2.03 Å. O2 has 1 Mn at 2.00 Å and 3 Mo at 2.14 Å. O3 has 2 Mo at 1.96 Å and 1 Mn at 2.07 Å. O4 has 2 Mn at 2.01 and 2.21 Å and 2 Mo at 2.07 Å. The shortest Mn–Mo distance is 3.29 Å and Mn–Mn 3.39 Å.", "DFT ends in this structure from the starting structure. From a learned potential's guess it ends with 20 of the 26 atoms over 0.15 Å from their places here, by up to 0.50 Å for O, in a cell that is strained by up to 5%, and with other spins. That is 1597 meV higher for all 26 atoms together, though on another k-mesh.", "Formation energy: −2.126 eV per atom, from antiferromagnetic δ-Mn (space group Im-3m, not its usual form), bcc Mo (space group Im-3m) and O₂ molecules.", "D3's coefficients for Mn aren't steady in this crystal. As its lengths go from 85% to 102%, their change moves D3's energy by 31 meV per atom, by the program s-dftd3. In our tests of HSE06+D3, crystals in which it moved by over 8 meV per atom typically came out 2% larger in volume than in r²SCAN+rVV10, and others 3% smaller. So this cell and its energy may be false.", "Magnetism: ferrimagnetic, with no net moment. Spins are opposed in all of the Mn1–Mn2 pairs at 3.39 Å and in all at 4.45 Å. The moments within atomic spheres, whose radii are about 0.4 of each atom's shortest bond and so grow with it, are Mn1 3.91, Mn2 −4.05, O2 0.03 μB.", "This is the lowest state found from 11 collinear starts. On the structure relaxed from parallel spins, rougher runs with fewer k-points give the states these energies in meV per Mn, by the share of pairs that are opposed: this order (all of Mn1–Mn2 at 3.40 Å, all at 4.43 Å and none of Mn1–Mn1 at 6.08 Å), −19.4; all of Mn1–Mn2 at 3.40 Å, none at 4.43 Å and all of Mn1–Mn1 at 6.08 Å, −18.0; 2/3 of Mn1–Mn2 at 3.40 Å, all at 4.43 Å and 1/3 of Mn1–Mn1 at 6.08 Å, −15.4; parallel, 0. With each relaxed and with the full k-points, this state lies 20 meV per Mn below parallel spins. The list leaves out further states, from −15.2 up.", "Band gap (r²SCAN+D3): 1.06 eV, from the top of the valence bands at M in the spin of the negative moments to the bottom of the conduction bands at a point near k = (0.45, 0, 0) in the other. At their nearest, the two edges' k-points lie 0.06 Å⁻¹ apart. The least direct gap within one spin is 1.13 eV, at M. Here k is in the reciprocal axes of the conventional cell."], "on_the_method": {"caveats": ["D3's coefficients for Mn aren't steady in this crystal. As its lengths go from 85% to 102%, their change moves D3's energy by 31 meV per atom, by the program s-dftd3. In our tests of HSE06+D3, crystals in which it moved by over 8 meV per atom typically came out 2% larger in volume than in r²SCAN+rVV10, and others 3% smaller. So this cell and its energy may be false.", "D3's coefficients change steeply with this crystal's size, which may have given it a false cell, energy, modulus or magnetic order."]}}, "run_times": {"this_calculation": ["r²SCAN+D3 single point, 24 runs (26 atoms, spin-polarised): from 13 s (32 k-points, light settings) to 33 s (48 k-points, light settings) on 4 vCPUs, summing to 9.3 min.", "r²SCAN+D3 single point, 35 runs (spin-polarised): from 9 s (26 atoms, 75 k-points, light settings) to 90 s (26 atoms, 196 k-points) on 16 vCPUs, summing to 15 min.", "r²SCAN+D3 relaxation, 9 runs (spin-polarised): from 16 s (26 atoms, 48 k-points, 7 steps) to 2.0 min (52 atoms, 45 k-points, 12 steps) on 16 vCPUs, summing to 6.5 min.", "r²SCAN+D3 single point with band energies, 3 runs (26 atoms, 196 k-points, spin-polarised): from 18 s (bands at 10 k-points) to 41 s (bands at 40 k-points) on 16 vCPUs (AMD EPYC), summing to 81 s.", "s-dftd3, D3 dispersion energies at several volumes (26 atoms): 1 s on 4 vCPUs (AMD EPYC).", "Together these used 6.7 vCPU-hours."]}}